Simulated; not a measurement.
{"formula": "KMgCoH6", "space_group": "P312", "property": "effective masses", "method": {"name": "r²SCAN without spin–orbit coupling or phonons, as the bare bands' conductivity masses, averaged over each edge's carriers at 300 K", "program": "The DFT code and BoltzTraP2 26.3.1"}, "notes": ["A carrier's mass is the harmonic mean over directions.", "The distance to the next band is the least at one k-point, among the states within 0.1 eV of the edge.", "A density-of-states mass gives the effective density of states at 300 K, and can lie under the conductivity mass where a band isn't parabolic.", "Values are capped at 50 mₑ. A heavier mass is only rough, and the interpolation's noise can make it far too light.", "Coordinates of k are in the reciprocal axes of the conventional cell.", "The remaining notes are on the crystal's structure and ground state.", "The gap in r²SCAN is typically 20 to 30% too narrow, by our tests."], "caution": "Some of these results are doubtful; see the notes after them.", "values": {"electron_mass_mₑ": 1.5, "electron_masses_by_direction_mₑ": {"in the ab plane": 1.8, "along c": 1.0}, "electron_density_of_states_mass_mₑ": 4.0, "effective_density_of_conduction_states_at_300_K_per_cm3": 2e+20, "conduction_bottom_at": "near k = (0.67, −0.33, 0.42)", "distance_to_the_next_conduction_band_eV": 1.11, "hole_mass_mₑ": 44, "hole_masses_by_direction_mₑ": {"in the ab plane": 31, "along c": "over 50"}, "hole_density_of_states_mass_mₑ": 36, "effective_density_of_valence_states_at_300_K_per_cm3": 5.3e+21, "valence_top_at": "near k = (0.67, −0.33, 0.12)", "distance_to_the_next_valence_band_eV": 0.01}, "structure": {"cell": {"a": 4.62, "c": 5.619}, "sites": [["K", "1a", 0, 0, 0], ["Mg", "1d", "1/3", "2/3", 0.5], ["Co", "1f", "2/3", "1/3", 0.5], ["H", "6l", 0.4053, 0.0714, 0.6669]], "relaxed_in": "r²SCAN", "starting_structure": "a calculated one from the Alexandria database"}, "ground_state": {"method": "r²SCAN", "program": "dft", "energy_above_hull_meV_per_atom": 0, "magnetic_order": "none"}, "notes_on_the_results": {"notes": ["The valence band comes within 0.02 eV of its top at a point near k = (0.67, −0.33, 0.42) too.", "Holes, whose edge lies at a point near k = (0.67, −0.33, 0.12): 31.4 mₑ in the ab plane and 240 along c, with a harmonic mean of 44.2. Their band comes within 0.02 eV of that edge at a point near k = (0.67, −0.33, 0.42), where the gap counts as direct. Their density-of-states mass, with all bands and valleys, is 35.7 mₑ. At the edge's own wavevector, the next band lies 0.13 eV lower. Among the states within 0.1 eV of the edge, that vertical distance falls to about 0.01 eV.", "HSE06 puts the conduction bottom at L, so the electrons' masses may differ from these.", "HSE06 puts the valence top near k = (0, 0, 0.25), so the holes' masses may differ from these."], "on_the_method": {"known_error": "We have no test on bands as narrow as its holes', whose masses depend strongly on the functional, and whose real carriers often hop as small polarons."}}, "run_times": {"this_property": ["r²SCAN single point with band energies, 4 runs (9 atoms, 100 k-points): from 5 s (bands at 1 k-point) to 14 s (bands at 176 k-points) on 4 vCPUs, summing to 40 s.", "r²SCAN single point with band energies, 2 runs (9 atoms, 100 k-points, bands at 320 k-points): 9 to 11 s each on 16 vCPUs (AMD EPYC).", "BoltzTraP2, band interpolation and Boltzmann transport (9 atoms, 4 bands, 393 irreducible k-points): 10 s on 4 vCPUs (Intel Xeon).", "Together these used 8.7 vCPU-minutes."]}}